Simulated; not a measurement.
{"formula": "Fe2MnAl", "space_group": "I4mm", "property": "dilute substitutional solute", "of": {"solute": "Si"}, "method": {"name": "r²SCAN supercell, relaxed in a fixed cell and corrected for its strain", "program": "dft", "known_error": "In pure non-magnetic metals, plain r²SCAN missed 22 measured heats of solution by 0.13 eV on average and up to 0.5, 32 changes of volume by 0.6 Å³ and up to 3.8, with transition metals' the worst, and 18 bindings with a vacancy by 0.07 eV and up to 0.2, and all three heats at saturation were 0.3 to 0.7 eV too high; no compound was checked; no magnet was checked in this functional."}, "notes": ["One atom of Si took the place of one of Al or Mn or Fe in an antiferromagnetic supercell of 64 atoms that repeats every 10.2 Å, and the atoms were relaxed in the fixed cell. Each of three unlike sites was calculated.", "The remaining notes are on the crystal's structure and ground state.", "r²SCAN puts the magnetic metals Cr, Fe and Co too low in energy beside many of their compounds, so one that has been made can seem unstable, most of all where that element is among its competing phases.", "A non-collinear magnetic order, of which none was calculated, may be lower.", "r²SCAN can give a metal moments that are too large, or that the real one lacks, and can choose the wrong order."], "caution": "The crystal's structure or ground state is in some doubt; see the notes after the results.", "structure": {"cell": {"a": 3.622, "c": 7.718}, "sites": [["Fe", "4b", 0, 0.5, 0], ["Mn", "2a", 0, 0, 0.2472], ["Al", "2a", 0, 0, 0.7485]], "relaxed_in": "r²SCAN", "starting_structure": "a calculated one from the Materials Project"}, "values": {"replaces": "Al", "heat_of_solution_from_its_element_eV": -0.77, "chemical_potential_of_the_replaced_atom_for_that_heat_from_its_element_eV": -0.63, "heat_of_solution_at_saturation_eV": 0.26, "change_of_volume_Å3_per_solute_atom": -3.6}, "ground_state": {"method": "r²SCAN", "program": "dft", "energy_above_hull_meV_per_atom": 85, "magnetic_order": "antiferromagnetic"}, "notes_on_the_results": {"notes": ["Its heat of solution on Al is −0.77 eV, counted from Si (space group Fd-3m), so dissolving it gives off heat. By these energies the host lies above a mixture of other phases, and so can't grow in equilibrium. The conditions that those would set stand in for its growth, and of them the one that favours the solute most is taken, with a chemical potential, counted from the element at 0 K, of −0.63 eV for Al, in equilibrium with solid Fe₃Al from our own calculations and solid Fe₅Al (structure by analogy). The heat would be −0.47 eV on Mn and −0.30 eV on Fe, in the growth that favours each. So those differences needn't be site preferences. The Si prefers the site of Al to that of Mn by 0.31 eV where the host is grown poorest in Al, and the site of Al to that of Mn by 0.26 eV where it is poorest in Mn or Fe. At saturation the heat on Al is 0.26 eV, with chemical potentials, counted from the elements at 0 K, of −0.99 eV for Si and −0.60 eV for Al, in equilibrium with solid Mn₃Al from our own calculations and solid Mn₃Si from our own calculations. That heat depends on how stable solid Mn₃Al and solid Mn₃Si really are, for which only a predicted structure was used. The higher the heat at saturation, the less dissolves. The host lies 85 meV per atom above its competing phases of other formulas, and is taken as level with them for the chemical potentials, which is a convention: setting them by the host and some of those phases could move a heat by many times that much.", "With the Si on Al, relaxing moves the nearest atoms: 4 Mn by 0.04 Å inwards; 8 Fe by 0.02 Å inwards. The Si stays on the site, and as nearest neighbours has 4 Mn at 2.52 Å and 8 Fe at 2.62 Å. By the cell's stress and the host's bulk modulus, each atom of Si would shrink the crystal by 3.6 Å³, or 29% of a mean atom's volume. The Si itself has next to no moment. The cell has a net moment of 0.35 μB.", "On Mn the Si would change the volume by −1.5 Å³, and has 4 Al at 2.58 Å and 8 Fe at 2.60 Å. On Fe it would change the volume by −0.2 Å³, and has 4 Fe at 2.54 Å, 4 Mn at 2.60 Å and 4 Al at 2.68 to 2.73 Å.", "No site between the atoms was calculated. Each cell was relaxed again after the Si had been pushed 0.3 Å off its place, so that no symmetry could hold it. That gained no more than 0.02 eV. A lower form may still have been missed. Zero-point motion and the entropy of vibrations are left out.", "The remaining notes are on the crystal's structure and ground state.", "The crystal's structure is within 0.1 Å of space group I4/mmm.", "The crystal's relaxation began in space group Fm-3m with 4 atoms in the primitive cell, and didn't keep that symmetry.", "Another structure of this formula, one from the Materials Project in space group F-43m, lies 71 meV per atom below the crystal."]}, "run_times": {"this_property": ["Choice of a supercell: 3 s on 16 vCPUs (AMD EPYC).", "r²SCAN single point (8 atoms, 1,600 k-points, spin-polarised): 12 s on 16 vCPUs (AMD EPYC).", "r²SCAN single point, 5 runs (spin-polarised): from 12 s (8 atoms, 1,600 k-points) to 5.1 min (64 atoms, 200 k-points) on 16 vCPUs (AMD EPYC), summing to 11 min.", "r²SCAN relaxation in a fixed cell, 9 runs (64 atoms, 3×3×3 k-mesh, spin-polarised): from 66 s (4 steps) to 3.2 min (6 steps) on 16 vCPUs, summing to 18 min.", "Together these used 7.7 vCPU-hours.", "Its runs, timed or not, include those on the perfect crystal, but not any shared ones behind its elements' energies and its competing phases."]}}